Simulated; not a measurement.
{"formula": "Sb4Te3Se3", "space_group": "Cm", "property": "Seebeck coefficient against doping and temperature", "of": {"carriers": "electrons"}, "method": {"name": "Boltzmann equation at a constant relaxation time, on r²SCAN's bands with spin–orbit coupling and without rVV10", "program": "The DFT code and BoltzTraP2 26.3.1", "known_error": "In our tests on six undoped semimetals at 300 K, it had the wrong sign in four, and missed the measured coefficients by 9 to 177 μV/K. In later tests with the DFT code on ScAs and WSi₂, whose bands overlap by over 1 eV, it had the right signs, and missed their small coefficients by up to 7 μV/K. In our tests on 18 doped crystals with gaps under 1 eV in r²SCAN, it missed 76 measured coefficients by 24 μV/K in the median, and nine in ten by under 100."}, "notes": ["BoltzTraP2 interpolated the bands from 519 k-points that symmetry leaves distinct, and misses further points near the edges by about 3 meV.", "Each mass is that of one parabolic band with as many electrons and the same conductivity or Seebeck coefficient. Those are of the electrons alone, and count the undoped crystal's own among them.", "The values without an axis are for grains of all orientations side by side. In so low a symmetry the axes are the conductivity's principal ones, which are found anew at each doping and temperature.", "While one sign of carrier conducts, the coefficient depends on how the relaxation time changes with energy, and not on its length. The second set of values has scattering in proportion to the density of states, which in doped crystals missed measurements by more, nearly always falling short, and sometimes had the wrong sign.", "Doping only moves the Fermi level in the static crystal's bands, which is crude at 10²¹ per cm³. Phonon drag and polarons are left out, and whether the crystal can be so doped or so heated isn't calculated.", "The remaining notes are on the crystal's structure and ground state.", "Without spin–orbit coupling, a narrow gap in r²SCAN+rVV10 of a compound of Sb, Te, Hg or Tl can be too wide as well as too narrow.", "With spin–orbit coupling a gap in r²SCAN+rVV10 is usually too narrow, so it needn't be nearer the real one than the gap without."], "caution": "Some of these results are doubtful; see the notes after them.", "structure": {"cell": {"a": 20.249, "b": 4.159, "c": 7.199, "beta": 96.97}, "sites": [["Sb", "2a", 0, 0, 0], ["Sb", "2a", 0.18, 0, 0.3885], ["Sb", "2a", 0.4971, 0, 0.4998], ["Sb", "2a", 0.6774, 0, 0.8991], ["Te", "2a", 0.4119, 0, 0.807], ["Te", "2a", 0.7654, 0, 0.5897], ["Te", "2a", 0.9111, 0, 0.3008], ["Se", "2a", 0.0897, 0, 0.6987], ["Se", "2a", 0.253, 0, 0.088], ["Se", "2a", 0.5885, 0, 0.1969]], "relaxed_in": "r²SCAN+rVV10", "starting_structure": "a calculated one from the Materials Project"}, "values": {"net_doping_per_cm3": [1e+18, 1e+19, 1e+20, 1e+21], "seebeck_coefficient_microvolt_per_K": {"300 K": [-101, -98, -58, null], "600 K": [1, -138, -110, null], "900 K": [29, -44, -156, null]}, "seebeck_coefficient_with_scattering_by_density_of_states_microvolt_per_K": {"300 K": [-35, -20, -5, null], "600 K": [-3, -27, -13, null], "900 K": [-9, -15, -19, null]}, "seebeck_coefficient_by_axis_microvolt_per_K": {"best conducting": {"300 K": [-107, -101, -60, null], "600 K": [-20, -148, -110, null], "900 K": [0, -68, -152, null]}, "second": {"300 K": [-118, -101, -59, null], "600 K": [-31, -151, -109, null], "900 K": [-5, -73, -153, null]}, "third": {"300 K": [-29, -73, -32, null], "600 K": [144, -33, -127, null], "900 K": [194, 124, -201, null]}}, "conductivity_over_relaxation_time_1e18_per_ohm_m_s": {"300 K": [0.35, 1.5, 8.9, null], "600 K": [1.0, 1.5, 8.5, null], "900 K": [2.6, 2.7, 8.0, null]}, "conductivity_over_relaxation_time_by_axis_1e18_per_ohm_m_s": {"best conducting": {"300 K": [0.47, 2.0, 13, null], "600 K": [1.3, 2.1, 12, null], "900 K": [3.4, 3.6, 11, null]}, "second": {"300 K": [0.44, 1.9, 12, null], "600 K": [1.2, 2.0, 12, null], "900 K": [3.2, 3.4, 11, null]}, "third": {"300 K": [0.15, 0.45, 1.4, null], "600 K": [0.47, 0.46, 1.6, null], "900 K": [1.2, 1.1, 2.0, null]}}, "undoped_seebeck_coefficient_microvolt_per_K": {"300 K": -4, "600 K": 29, "900 K": 37}, "undoped_seebeck_coefficient_with_scattering_by_density_of_states_microvolt_per_K": {"300 K": 20, "600 K": 2, "900 K": -8}, "undoped_seebeck_coefficient_by_axis_microvolt_per_K": {"best conducting": {"300 K": -14, "600 K": 8, "900 K": 9}, "second": {"300 K": -28, "600 K": -3, "900 K": 3}, "third": {"300 K": 72, "600 K": 166, "900 K": 200}}, "undoped_conductivity_over_relaxation_time_1e18_per_ohm_m_s": {"300 K": 0.29, "600 K": 1.0, "900 K": 2.6}, "undoped_conductivity_over_relaxation_time_by_axis_1e18_per_ohm_m_s": {"best conducting": {"300 K": 0.38, "600 K": 1.3, "900 K": 3.4}, "second": {"300 K": 0.34, "600 K": 1.2, "900 K": 3.2}, "third": {"300 K": 0.15, "600 K": 0.49, "900 K": 1.2}}, "undoped_carriers_of_each_sign_per_cm3": {"300 K": 6.1e+17, "600 K": 3.6e+18, "900 K": 1.3e+19}, "fermi_level_above_the_conduction_band_bottom_eV": {"300 K": [0.0, 0.09, 0.27, null], "600 K": [-0.01, 0.06, 0.25, null], "900 K": [0.01, 0.04, 0.21, null]}, "conductivity_mass_in_electron_masses": {"300 K": [0.13, 0.19, 0.32, null], "600 K": [0.21, 0.23, 0.33, null], "900 K": [0.28, 0.29, 0.36, null]}, "seebeck_mass_in_electron_masses": {"300 K": [0.12, 0.17, 0.42, null], "600 K": [0.2, 0.23, 0.44, null], "900 K": [0.34, 0.35, 0.51, null]}, "highest_power_factor_over_relaxation_time_1e10_W_per_m_K2_s": {"300 K": 6.8, "600 K": 23, "900 K": 41}, "doping_at_that_power_factor_per_cm3": {"300 K": 5e+20, "600 K": 6e+20, "900 K": 8e+20}, "seebeck_coefficient_at_that_power_factor_microvolt_per_K": {"300 K": -46, "600 K": -80, "900 K": -100}, "with_a_coefficient_of_at_least_100_microvolt_per_K": {"highest_power_factor_over_relaxation_time_1e10_W_per_m_K2_s": {"300 K": 1.4, "600 K": 11}, "doping_at_that_power_factor_per_cm3": {"300 K": 9e+18, "600 K": 1e+20}, "seebeck_coefficient_at_that_power_factor_microvolt_per_K": {"300 K": -100, "600 K": -100}}, "gap_of_these_bands_eV": 0.03}, "ground_state": {"method": "r²SCAN+rVV10", "program": "dft", "energy_above_hull_meV_per_atom": 3, "magnetic_order": "none"}, "notes_on_the_results": {"notes": ["The undoped crystal's own electrons and holes change the coefficient by 10 μV/K or more up to 10¹⁸ per cm³ at 300 K, up to 10¹⁹ at 600 K and up to 10¹⁹ at 900 K, and the second set's often at heavier doping and lower temperature too. Those values, of which some even have their sign reversed, hang on the gap, and on giving electrons and holes the same relaxation time. r²SCAN usually makes a gap too narrow. HSE06 gives these bands a gap of 0.06 eV.", "The bands have a gap of 0.03 eV, against a gap of 0.23 eV without spin–orbit coupling. A narrow gap or an overlap can change much with the method, and these results with it.", "Within 0.3 eV of their bottom, the conduction bands have minima at a point near k = (0, 0.02, 0) (one valley, with one spin). Here k is in the reciprocal axes of the conventional cell. Valleys with a barrier of under 15 meV between them count as one. Where the coupling parts the spins, a valley that is named for a point may lie beside it.", "The undoped values hang on the gap, and the coefficient above all on the assumption that electrons and holes have the same relaxation time. At 300 and 900 K the two sets disagree even in its sign, so the bands alone don't settle it.", "A null Seebeck coefficient at one doping is where the Fermi level would lie over 0.5 eV beyond the gap, which wasn't calculated.", "The highest power factor is sought among the dopings of 10¹⁷ to 10²¹ per cm³ that give the coefficient the carriers' own sign, and leave the Fermi level within 0.5 eV of the gap. At 300, 600 and 900 K it is still rising at one of those limits. At 300 and 600 K its coefficient is under 100 μV/K in size, so the carriers' own conduction of heat would leave a poor thermoelectric."]}, "run_times": {"this_property": ["r²SCAN single point, 2 runs (10 atoms): 26 s (36 k-points) and 31 s (144 k-points) on 4 vCPUs.", "r²SCAN single point with band energies, 2 runs (10 atoms, 100 k-points): 3 s (bands at 5 k-points) and 3 s (bands at 127 k-points) on one H100 GPU.", "r²SCAN single point with band energies (10 atoms, 100 k-points, bands at 5 k-points): 18 s on 4 vCPUs (AMD EPYC 9R45).", "r²SCAN+SOC single point with band energies, 5 runs (10 atoms, 80 k-points): from 57 s (bands at 46 k-points) to 2.1 min (bands at 128 k-points) on 16 vCPUs (AMD EPYC), summing to 7.8 min.", "BoltzTraP2, band interpolation and Boltzmann transport (10 atoms, 18 bands, 519 irreducible k-points): 20 s on 4 vCPUs (AMD EPYC).", "BoltzTraP2, band interpolation and search for valleys (10 atoms, 18 bands, 519 irreducible k-points): 13 s on 4 vCPUs (AMD EPYC).", "Together these used 2.2 vCPU-hours and 6 s of an H100."]}}